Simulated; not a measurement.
{"formula": "ZnInAlF6", "space_group": "Imma", "property": "electronic permittivity and Born charges", "method": {"name": "HSE06 perturbation theory, with the ions held, on the structure from r²SCAN", "program": "dft", "known_error": "In our tests of HSE06 on 19 crystals without moments, the electronic permittivity was typically 2% from the measured one, and at worst 35% too low."}, "notes": ["The indices and the reflectance, at normal incidence, hold well below the gap and above the vibrations, and the polarisability is by Clausius and Mossotti's relation. A single permittivity is a mean over directions, and the single index and the reflectance follow from the mean electronic permittivity. The principal indices are listed lowest first, and the birefringence is their spread.", "Tensors have x along a and y in the plane of a and b, and a Born tensor is that of the atom at its site's listed position, with a row for each direction of the field. An element's sites are numbered in the structure's order.", "The remaining notes are on the crystal's structure and ground state.", "The gap of a halide in r²SCAN is typically 25 to 35% too narrow, by our tests."], "caution": "Some of these results are doubtful; see the notes after them.", "structure": {"cell": {"a": 7.051, "b": 7.157, "c": 10.034}, "sites": [["Zn", "4a", 0, 0, 0], ["In", "4e", 0, 0.25, 0.6594], ["Al", "4c", 0.25, 0.25, 0.25], ["F", "4e", 0, 0.25, 0.2958], ["F", "4e", 0, 0.25, 0.9063], ["F", "16j", 0.2085, 0.0708, 0.1286]], "relaxed_in": "r²SCAN", "starting_structure": "a calculated one from the Alexandria database"}, "values": {"electronic_permittivity": 2.51, "refractive_index": 1.58, "principal_refractive_indices": [1.561, 1.583, 1.607], "birefringence": 0.046, "reflectance_below_the_gap": 0.051, "electronic_polarisability_Å3_per_formula_unit": 10.1, "electronic_permittivity_tensor": [[2.58, 0, 0], [0, 2.44, 0], [0, 0, 2.51]], "born_charges_e": [{"site": "Zn", "mean": 2.36, "tensor": [[2.39, 0, 0], [0, 2.22, -0.25], [0, -0.32, 2.47]]}, {"site": "In", "mean": 1.62, "tensor": [[1.5, 0, 0], [0, 1.52, 0], [0, 0, 1.84]]}, {"site": "Al", "mean": 3.07, "tensor": [[2.97, 0, -0.04], [0, 3.28, 0], [-0.02, 0, 2.96]]}, {"site": "F1", "mean": -1.11, "tensor": [[-1.57, 0, 0], [0, -0.91, 0], [0, 0, -0.86]]}, {"site": "F2", "mean": -1.27, "tensor": [[-0.83, 0, 0], [0, -1.25, 0], [0, 0, -1.73]]}, {"site": "F3", "mean": -1.17, "tensor": [[-1.12, -0.01, -0.21], [-0.01, -1.21, -0.18], [-0.23, -0.16, -1.17]]}]}, "ground_state": {"method": "r²SCAN", "program": "dft", "energy_above_hull_meV_per_atom": 15, "magnetic_order": "none"}, "notes_on_the_results": {"notes": ["The structure's stability wasn't tested in HSE06. In r²SCAN a vibration at Γ is imaginary, at 27i cm⁻¹."]}, "run_times": {"this_property": ["HSE06 single point (18 atoms, 2×2×2 k-mesh): 12 s on 16 vCPUs (Intel Xeon).", "HSE06 DFPT permittivity and Born charges with their ground state (18 atoms, 2×2×2 k-mesh, further k-points of its own for the field's response): 49 s on 16 vCPUs (Intel Xeon).", "Together these used 16 vCPU-minutes."]}}